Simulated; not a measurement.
{"formula": "Y2PdZn", "space_group": "P4/mmm", "property": "electric field gradients and quadrupole couplings", "method": {"name": "r²SCAN", "program": "our DFT code", "known_error": "In our tests on 74 crystals, 83 quadrupole couplings of various elements lay typically 10% from the measured ones, and within 25% four times in five, though small ones can be far off."}, "notes": ["The gradients are for atoms at rest. Vzz is the tensor's principal value of largest size. A coupling is the size of eQVzz/h, for the isotope's tabulated quadrupole moment Q (Stone, IAEA, INDC(NDS)-0833, 2021).", "The gradient at Pd is what is left of large parts that cancel. In our repeats of gradients over 0.3 × 10²¹ V/m² that passed our other checks, our DFT code's and VASP's sizes differed by over a quarter at 3 of 36 sites of Pd and 12 of 55 of Pt."], "caution": "Some of these results are doubtful; see the notes after them.", "values": {"sites": {"Y": {"Vzz_1e21_V_per_m2": 0.28, "asymmetry": 0.0}, "Pd": {"Vzz_1e21_V_per_m2": -2.85, "asymmetry": 0.0, "isotope": "105Pd", "quadrupole_coupling_size_MHz": 45.5, "highest_NQR_line_MHz": 13.7}, "Zn": {"Vzz_1e21_V_per_m2": 1.2, "asymmetry": 0.0, "Vzz_axis": "along c", "isotope": "67Zn", "quadrupole_coupling_size_MHz": 3.55, "highest_NQR_line_MHz": 1.07}}}, "structure": {"cell": {"a": 3.54, "c": 7.015}, "sites": [["Y", "2g", 0, 0, 0.2446], ["Pd", "1c", 0.5, 0.5, 0], ["Zn", "1d", 0.5, 0.5, 0.5]], "relaxed_in": "r²SCAN", "starting_structure": "a calculated one from the Alexandria database"}, "ground_state": {"method": "r²SCAN", "program": "our DFT code", "energy_above_hull_meV_per_atom": 11, "magnetic_order": "none"}, "notes_on_the_results": {"notes": ["At Y and Pd, a coarser mesh of k-points may change the gradient by up to a quarter, or by 0.04 × 10²¹ V/m² where it is small.", "The remaining notes are on the crystal's structure and ground state.", "Learned potentials relaxed some other structures of this formula and put them higher, and DFT didn't calculate them, so one may still be lower."]}, "run_times": {"this_property": ["Our DFT code, r²SCAN single point with electric field gradients (4 atoms, 11,264 k-points): 15 s on 16 vCPUs (AMD EPYC).", "Our DFT code, r²SCAN single point with electric field gradients (4 atoms, 4,536 k-points): 18 s on 4 vCPUs (AMD EPYC).", "Together these used 5.2 vCPU-minutes."]}}